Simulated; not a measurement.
{"formula": "Ru2MnGa", "space_group": "P4/mmm", "property": "altermagnetism and spin splitting", "method": {"name": "r²SCAN", "program": "dft", "known_error": "Its classing of a given order agreed with a second analysis for all 137 antiferromagnets in our tests, so it is as sure as the calculated order and structure."}, "notes": ["In the calculated order, spins are parallel out to 4.23 Å, and opposed in 1/3 of the Mn–Mn pairs at 5.97 Å and in half at 6.68 Å. The real crystal's pattern can be another.", "The remaining notes are on the crystal's structure and ground state.", "r²SCAN can give a metal moments that are too large, or that the real one lacks, and can choose the wrong order."], "structure": {"cell": {"a": 2.988, "c": 5.973}, "sites": [["Ru", "2g", 0, 0, 0.2475], ["Mn", "1c", 0.5, 0.5, 0], ["Ga", "1d", 0.5, 0.5, 0.5]], "relaxed_in": "r²SCAN", "starting_structure": "a calculated one from the Open Quantum Materials Database"}, "values": {"is_altermagnet": false, "largest_spin_moment_within_a_sphere_μB": 3.17}, "ground_state": {"method": "r²SCAN", "program": "dft", "energy_above_hull_meV_per_atom": 57, "magnetic_order": "antiferromagnetic"}, "notes_on_the_results": {"notes": ["It isn't an altermagnet, since a translation takes one spin's atoms to the other's, which makes the two spins' bands the same at every k-point. None of the orders that were searched is one.", "The remaining notes are on the crystal's structure and ground state.", "The crystal lies 57 meV per atom above another structure of this formula, one from the Materials Project in space group Fm-3m."]}}